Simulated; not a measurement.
{"formula": "PdPtCu2", "space_group": "Cmmm", "property": "relaxed structure and formation energy", "method": {"name": "r²SCAN", "program": "dft", "known_error": "On alloys and other crystals with few anions or none in our tests, it missed measured formation enthalpies by 0.05 eV per atom and volumes by 1.5% on average. Its competing phases and elements may have used any of our builds. Put on one zero, their energies agreed within 0.13 meV per atom in nine of ten, but about one magnetic run in fifty ended in another state."}, "notes": ["A learned potential took the relaxation's first steps, and DFT finished it. No distortion of lower symmetry was looked for, except any that an order of spins or orbitals brings, so the crystal may be unstable against one.", "The values with spin–orbit coupling rest on a further run, with no atom moved. All the others leave it out.", "The hull is built from a list of measured and predicted phases of these elements, in the same method. Most of those were relaxed by a learned potential and then loosely by DFT, which in a few left the potential's cell as it was.", "In our tests the cohesive energies of 22 transition metals missed by 0.4 eV per atom on average, and a compound carries its elements' errors in proportion.", "The states at the Fermi level are averaged over about 0.1 eV.", "The formation energy is relative to fcc Pd (ferromagnetic in r²SCAN, unlike the real metal; the moments lower that metal by about 10 meV per Pd atom), fcc Pt and fcc Cu.", "Our list of phases has no other structure of this formula, so none was compared."], "structure": {"cell": {"a": 5.541, "b": 7.003, "c": 2.753}, "sites": [["Pd", "2a", 0, 0, 0], ["Pt", "2b", 0.5, 0, 0], ["Cu", "4f", 0.25, 0.25, 0.5]], "relaxed_in": "r²SCAN", "before_relaxation": {"source": "a calculated one from the Alexandria database", "space_group": "Cmmm", "cell": {"a": 5.624, "b": 7.031, "c": 2.794}, "sites": [["Pd", "2a", 0, 0, 0], ["Pt", "2b", 0.5, 0, 0], ["Cu", "4f", 0.25, 0.25, 0.5]]}}, "values": {"formation_energy_eV_per_atom": -0.144, "energy_above_hull_meV_per_atom": 10, "cohesive_energy_eV_per_atom": 4.54, "band_gap_eV": 0.0, "states_at_fermi_level_per_eV_per_atom": 0.6, "unenhanced_sommerfeld_coefficient_mJ_per_K2_per_mol_of_atoms": 1.41, "density_g_per_cm3": 13.32, "volume_Å3_per_atom": 13.35, "magnetic_order": "none", "formation_energy_with_spin_orbit_eV_per_atom": -0.137, "band_gap_with_spin_orbit_eV": 0.0, "states_at_fermi_level_with_spin_orbit_per_eV_per_atom": 0.66, "dimensions_of_bonding": 3, "is_polar": false, "nearest_neighbours_Å": {"Pd–Cu": 2.62, "Pt–Cu": 2.62}, "neighbours": {"Pd": "8 Cu at 2.62 Å, 2 Pd at 2.75 Å and 2 Pt at 2.77 Å [cuboctahedron]", "Pt": "8 Cu at 2.62 Å, 2 Pt at 2.75 Å and 2 Pd at 2.77 Å [cuboctahedron]", "Cu": "4 Pt at 2.62 Å, 4 Pd at 2.62 Å and 4 Cu (2 at 2.75 and 2 at 2.77 Å) [cuboctahedron]"}, "lowest_mixture_of_other_formulas": [{"formula": "PdCu", "space_group": "Pm-3m", "share_of_atoms": 0.5, "formation_energy_eV_per_atom": -0.124, "structure_is_from": "the Materials Project"}, {"formula": "PtCu", "space_group": "R-3m", "share_of_atoms": 0.5, "formation_energy_eV_per_atom": -0.184, "structure_is_from": "the Materials Project"}], "energy_above_that_mixture_meV_per_atom": 10}, "notes_on_the_results": {"notes": ["The relaxed crystal is itself among the listed phases, one from Alexandria.", "No lower state came from starting with parallel or opposed spins."]}, "run_times": {"relaxation_and_ground_state": ["The learned potential PET-MAD, first guess at the structure, which DFT may not use (4 atoms): 9 s on 4 vCPUs (Intel Xeon).", "r²SCAN single point, 12 runs: from 8 s (4 atoms, 168 k-points, spin-polarised) to 27 s (8 atoms, 320 k-points, spin-polarised, light settings) on 4 vCPUs (AMD EPYC), summing to 2.7 min.", "r²SCAN relaxation (4 atoms, 686 k-points, 8 steps): 19 s on 4 vCPUs (AMD EPYC).", "r²SCAN relaxation (4 atoms, 4,000 k-points, 6 steps): 23 s on 16 vCPUs (AMD EPYC).", "r²SCAN single point with band energies (4 atoms, 784 k-points, bands at 611 k-points): 14 s on 4 vCPUs (AMD EPYC).", "r²SCAN single point with density of states (4 atoms, 2,662 k-points): 22 s on 4 vCPUs (AMD EPYC).", "r²SCAN+SOC single point with density of states (4 atoms, 2,662 k-points): 23 s on 16 vCPUs (AMD EPYC).", "Together these used 27 vCPU-minutes."]}}